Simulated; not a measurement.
{"formula": "LaMg5Ag2", "space_group": "Immm", "property": "relaxed structure and formation energy", "method": {"name": "r²SCAN", "program": "dft", "known_error": "On alloys and other crystals with few anions or none in our tests, it missed measured formation enthalpies by 0.05 eV per atom and volumes by 1.5% on average. Its competing phases and elements may have used one too. Put on one zero, their energies agreed within 0.13 meV per atom in nine of ten, but about one magnetic run in fifty ended in another state."}, "notes": ["A learned potential took the relaxation's first steps, and DFT finished it. No distortion of lower symmetry was looked for, except any that an order of spins or orbitals brings, so the crystal may be unstable against one.", "The hull is built from a list of measured and predicted phases of these elements, in the same method. Most of those were relaxed by a learned potential and then loosely by DFT, which in a few left the potential's cell as it was.", "In our tests the cohesive energies of 22 transition metals missed by 0.4 eV per atom on average, and a compound carries its elements' errors in proportion.", "The states at the Fermi level are averaged over about 0.1 eV.", "A label such as Mg1 counts that element's sites, in the structure's order.", "The formation energy is relative to double hcp La, hcp Mg and fcc Ag.", "Our list of phases has no other structure of this formula, so none was compared."], "values": {"formation_energy_eV_per_atom": -0.175, "energy_above_hull_meV_per_atom": 18, "cohesive_energy_eV_per_atom": 2.45, "band_gap_eV": 0.0, "states_at_fermi_level_per_eV_per_atom": 0.56, "unenhanced_sommerfeld_coefficient_mJ_per_K2_per_mol_of_atoms": 1.32, "density_g_per_cm3": 4.19, "volume_Å3_per_atom": 23.57, "magnetic_order": "none", "dimensions_of_bonding": 3, "is_polar": false, "nearest_neighbours_Å": {"Mg–Ag": 2.75, "La–Ag": 3.34}, "neighbours": {"La": "4 Ag at 3.34 Å and 8 Mg at 3.72 Å", "Mg1": "2 Ag at 2.76 Å (180° apart) and 8 Mg at 3.11 Å", "Mg2": "3 Ag (1 at 2.75 and 2 at 2.88 Å), 6 Mg at 3.11 to 3.26 Å and 2 La at 3.72 Å", "Ag": "7 Mg (2 at 2.75, 1 at 2.76 and 4 at 2.88 Å) and 2 La at 3.34 Å"}, "lowest_mixture_of_other_formulas": [{"formula": "LaMg4Ag2", "space_group": "P4_2/mnm", "share_of_atoms": 0.525, "formation_energy_eV_per_atom": -0.213, "structure_is_from": "Alexandria"}, {"formula": "LaMg9Ag3", "space_group": "C2/m", "share_of_atoms": 0.325, "formation_energy_eV_per_atom": -0.167, "structure_is_from": "Alexandria"}, {"formula": "LaMg4Ag", "space_group": "P-62m", "share_of_atoms": 0.15, "formation_energy_eV_per_atom": -0.183, "structure_is_by_analogy": true}], "energy_above_that_mixture_meV_per_atom": 18}, "structure": {"cell": {"a": 4.253, "b": 8.312, "c": 10.667}, "sites": [["La", "2a", 0, 0, 0], ["Mg", "2d", 0.5, 0, 0.5], ["Mg", "8l", 0, 0.1897, 0.3473], ["Ag", "4j", 0.5, 0, 0.241]], "relaxed_in": "r²SCAN", "before_relaxation": {"source": "a calculated one from the Alexandria database", "space_group": "Immm", "cell": {"a": 4.4, "b": 8.269, "c": 10.517}, "sites": [["La", "2a", 0, 0, 0], ["Mg", "2d", 0.5, 0, 0.5], ["Mg", "8l", 0, 0.1881, 0.3474], ["Ag", "4j", 0.5, 0, 0.2398]]}}, "notes_on_the_results": {"notes": ["The relaxed crystal is itself among the listed phases, one from Alexandria.", "No lower state came from starting with parallel spins."]}, "run_times": {"relaxation_and_ground_state": ["The learned potential PET-MAD, first guess at the structure, which DFT may not use (8 atoms): 11 s on 4 vCPUs (Intel Xeon).", "r²SCAN single point, 5 runs (8 atoms): from 10 s (192 k-points, light settings) to 20 s (540 k-points) on 4 vCPUs (AMD EPYC), summing to 77 s.", "r²SCAN relaxation, 2 runs (8 atoms): 12 s (540 k-points, 5 steps) and 13 s (288 k-points, 7 steps) on 16 vCPUs (AMD EPYC).", "r²SCAN single point with band energies (8 atoms, 288 k-points, bands at 193 k-points): 9 s on 16 vCPUs (AMD EPYC).", "Together these used 15 vCPU-minutes."]}}